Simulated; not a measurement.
{"formula": "PaOICl", "space_group": "R3m", "property": "magnetic ordering temperature, exchange couplings and magnons", "method": {"name": "r²SCAN linear response, with a classical Monte Carlo", "program": "The DFT code and UppASD 6.0.2", "known_error": "Our tests had too few crystals with such spins to give its error, but a weak ferromagnet's temperature can be over ten times too high."}, "notes": ["These values belong to the calculated collinear order, which may well not be the real one, and another order would have others.", "The spins are turned slightly, with all the electrons free to relax, and the energy is mapped on E = −Σ J e·e over pairs of unit vectors, so a positive J favours parallel spins.", "The response is on a k-mesh of 432 points, with 52 empty bands and a smearing of 0.05 eV.", "The Curie–Weiss temperature is much rougher than an ordering temperature, and can have the wrong sign where couplings compete.", "The remaining notes are on the crystal's structure and ground state.", "Few compounds of Pa have been made, so a missing competing phase is likelier than usual.", "A partly filled 5f shell has several states in r²SCAN, and a calculation can end in one that is up to 0.1 eV per atom above the lowest, with another gap and another ranking of the magnetic orders.", "r²SCAN+rVV10 can give a metal moments that are too large, or that the real one lacks, and can choose the wrong order."], "caution": "Some of these results are doubtful; see the notes after them.", "structure": {"cell": {"a": 3.856, "c": 22.604}, "sites": [["Pa", "3a", 0, 0, 0], ["O", "3a", 0, 0, 0.3336], ["I", "3a", 0, 0, 0.5615], ["Cl", "3a", 0, 0, 0.7536]], "relaxed_in": "r²SCAN+rVV10", "starting_structure": "a calculated one from the Alexandria database"}, "values": {"curie_temperature_K": null}, "ground_state": {"method": "r²SCAN+rVV10", "program": "dft", "energy_above_hull_meV_per_atom": 18, "magnetic_order": "ferromagnetic", "kind_of_order_is_decided_in_this_method": false}, "notes_on_the_results": {"notes": ["Because of the f moments of Pa, none of the figures below is given as a value.", "An oxide or a halide without a gap is often a false metal, whose couplings can be far from the real crystal's.", "In this calculation it is a metal. Its spins are Pa 1.00 μB, with what they induce around them. Spin–orbit coupling is left out, and the functional describes the f moments of Pa badly, so what follows may be far from the truth.", "The chief couplings in meV, each with the first atom's number of such neighbours: Pa–Pa +32.7 (6 at 3.86 Å), −4.8 (6 at 6.68 Å), −2.1 (6 at 7.71 Å), +0.01 (12 at 9.56 Å).", "All of one atom's couplings add up to: Pa +159 meV. The model fades them out between 7 and 14 Å, and each sum is of the faded ones, though the chief couplings are given whole.", "In the model this order is stable against every small turn, so no spiral, canting or other order lies lower.", "In a classical Monte Carlo (UppASD) it orders at 208 K, against 615 K in mean field. In one direction its order has next to no stiffness, since its layers or chains are hardly coupled or since couplings cancel, and a lone layer or chain of such spins never quite orders. So the Monte Carlo's figure is only an estimate: the temperature at which the order spreads across the finite sample that was simulated, or across one of its layers. Whether and where the real crystal orders would depend on its anisotropy and on quantum fluctuations, which are left out. The Curie–Weiss temperature is +615 K.", "Magnons, by UppASD's linear spin-wave theory without anisotropy: their band is 566 meV wide, and the stiffness D of ħω = Dq² is 176 meV Å², the geometric mean of three principal values that run from 13 to 650. That is an exchange stiffness A of 0.73 pJ/m. The higher magnons would be broadened by the electrons' spin flips. The model holds these small moments at a fixed size, so its magnons may be far off.", "The remaining notes are on the crystal's structure and ground state.", "The ground state's moments on protactinium are the spins alone, without the orbital moments that spin–orbit coupling brings. The real moments on protactinium, and their order, may be quite different, or they may vanish.", "The magnetic order is undecided, since the lowest states are too close to rank with confidence.", "r²SCAN puts the filled 5f levels of protactinium too high and the empty ones too low, which can close a gap, and then makes its magnetic order unreliable. Such salts are usually insulators, so the real crystal may well have a gap.", "Spin–orbit coupling takes the ground state's density of states at the Fermi level from 0.05 to 0.10 per eV per atom."]}, "run_times": {"this_property": ["r²SCAN single point (4 atoms, 196 k-points, spin-polarised, light settings): 12 s on 4 vCPUs (Intel Xeon).", "r²SCAN single point with exchange couplings (4 atoms, 432 k-points, spin-polarised): 3.2 min on 16 vCPUs (Intel Xeon).", "UppASD, classical Heisenberg Monte Carlo temperature scan with the model's ground state and spin waves (1 spin and 63 couplings per cell, supercells of some thousands of spins): 44 s on 16 vCPUs (AMD EPYC).", "Together these used 63 vCPU-minutes."]}}